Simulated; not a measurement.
{"step": "AlH(CH3)2* + NiCl2* → AlH(CH3)2Cl* + NiCl*", "face": "Ni₂Al₃(10-11)", "about": "Part of a network of reactions for the thermal atomic layer deposition of Ni2Al3 on itself. The slab was cut from the crystal at rev-vdW-DF2's lattice (a = 4.023, c = 4.895 Å), and is 8.5 Å thick, with its lowest 56% of atoms held and Al outermost. In rev-vdW-DF2 it had the lowest surface energy of 27 endings of 9 low-index faces that aren't polar, each in its smallest cell, at chemical potentials midway between those of the film's equilibria with its two neighbouring solids. In rev-vdW-DF2's tests of this slab with Cl, CO and an adatom, a finer k-mesh than the energies' moved an energy of adsorption by up to 0.01 eV (0.9%), a wider cell (where the site was the same) by 0.01 eV (0.9%), and more held layers by 0.04 eV (2.9%), where the percentages are of those energies' mean size.", "method": "Plane-wave PAW DFT in our DFT code. rev-vdW-DF2 made the structures and vibrations, from starts that learned potentials proposed, and r²SCAN+rVV10, optB88-vdW and RPBE are single points on those structures. optB88-vdW is close kin to rev-vdW-DF2, so their agreement shows little, and RPBE has no dispersion, so it binds large fragments too weakly. A star marks what is adsorbed. Each fragment is alone in its cell on a clean face, where a film that grows is crowded and rough. Energies are electronic, with no zero-point energy unless they say so. The slab is Al60Ni30, with its lowest 50 atoms held, in a cell of 1.21 nm² by 27.5 Å, with a dipole correction. Its k-mesh is 2×2 shifted for structures and 3×3 for energies, which are extrapolated from a Gaussian smearing of 0.2 eV. Each energy had a search for lower electronic states. rev-vdW-DF2's also tested for a magnet, and the other methods have spin only where it found one. Wavenumbers are with the slab held still, so by the reduced mass the stretch of a bond to one of its atoms is too low, by up to about half where that atom is much the lighter. Reactants and products are each at their lowest found, and apart, from runs that aren't among those timed here. For a metal complex that any cycle doses, a whole silane, H2, O2, O3 and N2O, that is only among the forms in which it lands from the gas. Atoms count as bonded within 1.22 times the sum of their covalent radii plus 0.1 Å, and hollows of different stacking aren't told apart.", "search": "The learned potential PET-MAD began 18 scans and 40 guesses with the bonds half made, and refined the lowest, which it also tried at 24 other places. Another learned potential climbed from 32 copies of the lowest tops. DFT tried 1 of the lowest paths, and a lower one may exist. Moves between sites and conformers are taken to be faster than the step. One calculator jumped between all these structures, which is the likely cause of any warning on its trajectory's energy.", "known_errors": ["Against 15 barriers of small molecules on Ru, Rh, Ir and NiAl, derived from measurements (three are those of functionals that match molecular beams, one of them RPBE), the mean absolute error was 0.41 eV (46% of the mean size) in rev-vdW-DF2, 0.50 (55%) in r²SCAN+rVV10, 0.35 (39%) in optB88-vdW and 0.16 (18%) in RPBE. On average rev-vdW-DF2 put the 7 from the gas 0.56 eV (77%) too low, the 5 splittings on the surface 0.29 eV (31%) too low and the 3 recombinations 0.28 eV (22%) too high. In rev-vdW-DF2, 29 differences between them of over 0.2 eV (0.87 on average) were 58% off, and 86% had the right sign. So rev-vdW-DF2 missed our pass mark (0.2 eV and 25%, with differences under 50% off and 85% right in sign). RPBE met it. Trends between faces are barely tested. No measured case had a halogen, a precursor or a large ligand, or was on Mo or a silicide.", "In all 26 whole reactions that were checked against tabulated enthalpies (of metal halides, carbonyls and RuO₄), all four methods put the way from the gaseous precursor to the film too far uphill, by a mean 1.6 to 1.9 eV a molecule (47% to 57% of the mean size). Their spread doesn't show this error, and how it's shared among the steps is unknown.", "A random 162 steps were searched again on PET-MAD alone, about three times as hard and from another seed. In rev-vdW-DF2 its top was over 0.1 eV lower (about 14% of a typical barrier) in 24, and that much higher in 11. Only 10 of the lower ones were converged saddles that lead to the products, and those were at most 0.5 eV lower.", "As a test of the program alone, VASP made r²SCAN+rVV10 single points on the same structures for 1099 steps of smaller fragments without spin. Its barriers differed from our DFT code's by a mean 0.004 eV (0.6% of their mean size), and by at most 0.03."], "outcome": "The top is a saddle that was converged on DFT's forces, with a negative curvature along its mode. DFT relaxations from its two sides gave the structures before and after it. Those could stop at 0.05 eV/Å, so either may be a shelf and no true minimum.", "top_above_the_reactants_eV": {"rev-vdW-DF2": 0.33, "r²SCAN+rVV10": 0.34, "optB88-vdW": 0.35, "RPBE": 0.57, "range": "0.24 eV, 60% of their mean size (0.02 eV without RPBE)"}, "reaction_energy_eV": {"rev-vdW-DF2": -0.09, "r²SCAN+rVV10": -0.06, "optB88-vdW": -0.11, "RPBE": -0.05, "range": "0.06 eV, of values near zero (0.05 eV without RPBE)", "signs": "agree"}, "rates": {"about": "By transition-state theory, at kT/h over the highest in free energy of the top and the two sides, with no tunnelling, diffusion or count of equivalent paths. Where two fragments meet, a constant is per site, and is to be multiplied by both coverages. The adsorbate's atoms vibrate harmonically on a rigid slab, with imaginary modes and those under 50 cm⁻¹ raised to that, which understates the entropy of what is loosely bound.", "°C": [200, 300, 400], "forward": {"rev-vdW-DF2_zero_point_change_to_the_top_eV": 0.01, "rev-vdW-DF2_prefactor_over_the_top_at_300_°C_per_s": "1.4e+12", "log10_rate_constant_per_s": {"rev-vdW-DF2": [8.5, 9.2, 9.6], "r²SCAN+rVV10": [8.5, 9.1, 9.6], "optB88-vdW": [8.3, 9.0, 9.4], "RPBE": [6.0, 7.1, 7.8], "range": [2.5, 2.1, 1.8], "range_without_RPBE": [0.2, 0.2, 0.2]}}, "backward": {"rev-vdW-DF2_zero_point_change_to_the_top_eV": -0.02, "rev-vdW-DF2_prefactor_over_the_top_at_300_°C_per_s": "2.3e+12", "log10_rate_constant_per_s": {"rev-vdW-DF2": [8.1, 8.8, 9.4], "r²SCAN+rVV10": [8.3, 9.1, 9.5], "optB88-vdW": [7.6, 8.4, 9.0], "RPBE": [5.9, 7.1, 7.9], "range": [2.4, 2.0, 1.6], "range_without_RPBE": [0.7, 0.7, 0.5]}}}, "in_rev-vdW-DF2": {"apart": {"AlH(CH3)2*": "Al to 2 Al; H to 1 Al", "NiCl2*": "Ni to 4 Al; Cl to 1 Al (×2)", "AlH(CH3)2Cl*": "Cl to 1 Al; H to 1 Al", "NiCl*": "Ni to 4 Al; Cl to 1 Al"}, "along_the_path": {"before": {"eV_against_the_top_on_the_structures_mesh": -0.12, "parting_Ni11–Cl12_Å": 2.35, "forming_Al1–Cl12_Å": 4.42, "bonded": "Al to 3 Al; H to 1 Al; Ni to 4 Al; Cl to 1 Al (×2)"}, "top": {"eV_against_the_top_on_the_structures_mesh": 0.0, "parting_Ni11–Cl12_Å": 2.95, "forming_Al1–Cl12_Å": 3.66, "bonded": "Al to 3 Al; H to 1 Al; Ni to 4 Al; Cl to 1 Al (×2)"}, "after": {"eV_against_the_top_on_the_structures_mesh": -0.29, "parting_Ni11–Cl12_Å": 4.2, "forming_Al1–Cl12_Å": 2.75, "bonded": "Al to 4 Al; H to 1 Al; Ni to 4 Al; Cl to 1 Al (×2)"}}, "at_the_top": {"bonds_to_the_slab_Å": {"Al1–Al(s)": [2.8, 2.89, 3.04], "H10–Al(s)": [1.71], "Ni11–Al(s)": [2.34, 2.37, 2.37, 2.38], "Cl12–Al(s)": [2.3], "Cl13–Al(s)": [2.36]}, "own_bonds_Å": {"Al1–C2": 1.98, "Al1–C6": 1.98, "Al1–H10": 1.77, "Ni11–Cl13": 2.27}, "bader_charge_e": -3.41, "bader_charges_e": {"Al1": 1.85, "C2": -0.72, "C6": -0.71, "Ni11": -1.45, "Cl12": -0.8, "Cl13": -0.71}, "work_function_eV": {"clean": 3.87, "with_it": 4.41}, "largest_move_of_a_slab_atom_Å": 0.39, "wavenumbers_cm-1": "61i 53 61 65 76 82 103 109 114 131 137 157 160 163 197 200 235 285 537 560 572 635 654 667 696 1123 1157 1172 1382 1389 1392 1396 1447 2913 2915 2983 2997 2998 3027", "structure_Å": "Al1 0.00 0.00 2.28; C2 1.72 -0.27 3.23; H3 1.49 -0.54 4.27; H4 2.31 0.66 3.25; H5 2.36 -1.06 2.82; C6 -1.54 0.77 3.26; H7 -2.53 0.46 2.88; H8 -1.51 1.87 3.27; H9 -1.45 0.42 4.30; H10 -0.54 -1.62 1.80; Ni11 1.71 6.23 1.44; Cl12 0.81 3.57 2.33; Cl13 2.67 7.95 2.57; Al(s) -1.35 1.04 -0.05; Al(s) 1.26 1.59 0.02; Al(s) -0.60 -1.64 0.08; Al(s) 0.09 7.12 -0.04; Al(s) 3.24 5.25 -0.08; Al(s) 2.70 7.96 0.21; Al(s) 0.67 4.47 0.22"}}, "run_times": ["a search for a fragment's poses with the learned potential PET-MAD (100 atoms): 1,466 s on 16 vCPUs (Intel Xeon).", "a search for a step's saddles with the learned potential PET-MAD (103 atoms): 2,726 s on 16 vCPUs (Intel Xeon).", "rev-vdW-DF2 search for a saddle and its ends in our DFT code, with the learned potential PET-MAD choosing the steps (103 atoms): 2,296 s on 16 vCPUs (Intel Xeon).", "rev-vdW-DF2 relaxation of a slab in our DFT code (90 atoms): 31 s on 16 vCPUs (AMD EPYC).", "rev-vdW-DF2 single point on a slab in our DFT code, with a search for lower electronic states, 3 runs (90 to 103 atoms): 22 to 587 s each on 16 vCPUs (AMD EPYC, Intel Xeon).", "r²SCAN+rVV10 single point on a slab in our DFT code, with a search for lower electronic states, 2 runs (90 to 103 atoms): 209 to 307 s each on 16 vCPUs (Intel Xeon).", "optB88-vdW single point on a slab in our DFT code, with a search for lower electronic states, 2 runs (90 to 103 atoms): 110 to 123 s each on 16 vCPUs (Intel Xeon).", "RPBE single point on a slab in our DFT code, with a search for lower electronic states, 2 runs (90 to 103 atoms): 116 to 205 s each on 16 vCPUs (Intel Xeon).", "searches for saddles and their ends with a learned potential, and not DFT (103 atoms): 7 s on one shared H100.", "rev-vdW-DF2 force constants of an adsorbate by finite differences in our DFT code, 3 runs (103 atoms): 376 to 435 s each on 16 vCPUs (AMD EPYC)."]}